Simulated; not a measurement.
{"formula": "TaCo3In2", "space_group": "P4/mmm", "property": "orbital make-up of the electronic states", "method": {"name": "r²SCAN, with Löwdin's projections of the states", "program": "our DFT code", "known_error": "In our tests on 61 crystals, our DFT code and VASP agreed within 0.05 eV on a centre and 1 point on a share nine times in ten, but another choice of orbitals often changes a share by 10 to 60% of itself, and typically moves a centre by 0.1 eV, or by 0.3 for an early metal's d and 0.7 for a metal's p."}, "notes": ["Our DFT code projects the states on free atoms' orbitals, made orthogonal by Löwdin's method, and our own script averages over energy, so counts and shares are approximate.", "A shell's centre is the mean energy of the middle 80% of its filled states, over all its element's atoms, and its marks are the means around their 10% and 90% points. Its count includes its share of the bonds, so a formally empty shell has one too.", "Energies are from the Fermi level, and states are counted down to −12 eV, or −17 for Ta 5d, In 5s and In 5p. A shell may have gaps between its marks, so its centre is a mean and needn't be a level. Weight in a distant band can pull a mark far out, and the centre too.", "Densities of states are of both spins, and are converged to about 5%, except beside narrow peaks and in dips. Those at the Fermi level are averaged over about 0.1 eV, so beside a steep edge they take in its tail.", "The rest of the states lies in shells that aren't named, such as most elements' outer s, or in no orbital, as between the atoms. Most metals' empty p shells aren't projected on, so their neighbours' counts and shares take in part of that weight.", "These states are calculated without spin–orbit coupling, which would split In 5p and Ta 5d.", "The remaining notes are on the crystal's structure and ground state.", "r²SCAN puts the magnetic metals Cr, Fe and Co too low in energy beside many of their compounds, so one that has been made can seem unstable, most of all where that element is among its competing phases.", "r²SCAN can give a metal moments that are too large, or that the real one lacks, and can choose the wrong order."], "values": {"filled_shells": {"Ta 5d": {"electrons_per_atom": 4.0, "centre_eV": -3.29, "lower_mark_eV": -5.2, "upper_mark_eV": -1.2}, "Co 3d": {"electrons_per_atom": 7.9, "centre_eV": -2.17, "lower_mark_eV": -3.9, "upper_mark_eV": -0.7}, "In 5s": {"electrons_per_atom": 1.1, "centre_eV": -6.7, "lower_mark_eV": -9.6, "upper_mark_eV": -3.2}, "In 5p": {"electrons_per_atom": 2.4, "centre_eV": -3.98, "lower_mark_eV": -8.0, "upper_mark_eV": -1.1}}, "states_at_the_fermi_level_per_eV_per_atom": 0.33, "mean_states_per_eV_per_atom_in_ranges_from_the_fermi_level": {"−1.5 to 0 eV": 0.99, "−0.3 to 0 eV": 0.41, "0 to 0.3 eV": 0.33, "0 to 1.5 eV": 0.72}, "shares_at_the_fermi_level_percent": {"Co 3d": 51, "Ta 5d": 23, "In 5p": 13, "In 5s": 3, "the rest": 10}, "states_at_the_fermi_level_per_eV_per_atom_of_its_element": {"Ta 5d": 0.46, "Co 3d": 0.33, "In 5s": 0.03, "In 5p": 0.13}}, "structure": {"cell": {"a": 3.115, "c": 9.208}, "sites": [["Ta", "1a", 0, 0, 0], ["Co", "1d", 0.5, 0.5, 0.5], ["Co", "2h", 0.5, 0.5, 0.1483], ["In", "2g", 0, 0, 0.3321]], "relaxed_in": "r²SCAN", "starting_structure": "a guess, made by putting other elements into a known structure and scaling its cell"}, "ground_state": {"method": "r²SCAN", "program": "our DFT code", "energy_above_hull_meV_per_atom": 89, "magnetic_order": "antiferromagnetic"}, "notes_on_the_results": {"notes": ["Within 1.5 eV of the Fermi level the density of states, per eV and atom and averaged over about 0.1 eV, is highest (1.90) at −1.45 eV. Within 1.5 eV of the Fermi level it is lowest (0.33) at the Fermi level."]}, "run_times": {"this_property": ["Our DFT code, r²SCAN single point with density of states (12 atoms, 363 k-points, 1,764-point k-mesh for the density of states, spin-polarised): 57 s on 16 vCPUs (AMD EPYC)."]}}